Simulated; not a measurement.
{"formula": "C2H2CaO4", "space_group": "P4_32_12", "property": "electric field gradients and quadrupole couplings", "method": {"name": "r²SCAN+rVV10", "program": "dft", "known_error": "In our tests on 74 crystals, 83 quadrupole couplings of various elements lay typically 10% from the measured ones, and within 25% four times in five, though small ones can be far off."}, "notes": ["The gradients are for atoms at rest. Vzz is the tensor's principal value of largest size. A coupling is the size of eQVzz/h, for the isotope's tabulated quadrupole moment Q (Stone, IAEA, INDC(NDS)-0833, 2021). A site's number counts its element's sites in the structure's order.", "Our tests had no ²H. Where water or a CH₃, NH₃ or NH₄ group turns, a measured coupling is an average, and can be far smaller.", "The remaining notes are on the crystal's structure and ground state.", "The gap in r²SCAN+rVV10 is typically 20 to 30% too narrow, by our tests."], "structure": {"cell": {"a": 6.793, "c": 8.912}, "sites": [["Ca", "4a", 0.211, 0.211, 0], ["H", "8b", 0.1086, 0.6733, 0.1855], ["C", "8b", 0.1806, 0.701, 0.0766], ["O", "8b", 0.0552, 0.2784, 0.245], ["O", "8b", 0.1251, 0.7843, 0.4612]], "relaxed_in": "r²SCAN+rVV10", "starting_structure": "a measured one from the Crystallography Open Database"}, "values": {"sites": {"Ca": {"Vzz_1e21_V_per_m2": 2.98, "asymmetry": 0.34, "isotope": "43Ca", "quadrupole_coupling_size_MHz": 2.94, "highest_NQR_line_MHz": 0.622}, "H": {"Vzz_1e21_V_per_m2": 2.49, "asymmetry": 0.03, "isotope": "2H", "quadrupole_coupling_size_MHz": 0.172, "highest_NQR_line_MHz": 0.13}, "C": {"Vzz_1e21_V_per_m2": 4.29, "asymmetry": 0.46}, "O1": {"Vzz_1e21_V_per_m2": -12.0, "asymmetry": 0.53, "Vzz_axis": "at 90° to its shortest bond (to C)", "isotope": "17O", "quadrupole_coupling_size_MHz": 7.43, "highest_NQR_line_MHz": 2.12}, "O2": {"Vzz_1e21_V_per_m2": -12.8, "asymmetry": 0.44, "Vzz_axis": "at 90° to its shortest bond (to C)", "isotope": "17O", "quadrupole_coupling_size_MHz": 7.9, "highest_NQR_line_MHz": 2.29}}}, "ground_state": {"method": "r²SCAN+rVV10", "program": "dft", "energy_above_hull_meV_per_atom": 147, "magnetic_order": "none"}, "notes_on_the_results": {"notes": ["By Löwdin's projections, O1's p orbital along the axis of Vzz holds 1.81 electrons, and the two across it 1.51 each on average; O2's p orbital along the axis of Vzz holds 1.82 electrons, and the two across it 1.51 each on average. These counts move charge from anions to cations, so they compare only between sites with like neighbours, and to about 0.03 electron. In our tests such counts followed large changes of a gradient, but not always those of about 10%."]}, "run_times": {"this_property": ["r²SCAN+rVV10 single point with electric field gradients (36 atoms, 96 k-points): 14 s on 16 vCPUs (AMD EPYC).", "r²SCAN+rVV10 single point (36 atoms, 96 k-points): 25 s on 16 vCPUs (AMD EPYC).", "Together these used 10 vCPU-minutes."]}}